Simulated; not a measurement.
{"formula": "Ca10Sb4O3", "space_group": "I4/mmm", "property": "electric field gradients and quadrupole couplings", "method": {"name": "r²SCAN", "program": "dft", "known_error": "In our tests on 74 crystals, 83 quadrupole couplings of various elements lay typically 10% from the measured ones, and within 25% four times in five, though small ones can be far off."}, "notes": ["The gradients are for atoms at rest. Vzz is the tensor's principal value of largest size. A coupling is the size of eQVzz/h, for the isotope's tabulated quadrupole moment Q (Stone, IAEA, INDC(NDS)-0833, 2021). A site's number counts its element's sites in the structure's order.", "Spin–orbit coupling is left out, which can move the gradients at and beside Sb. In our tests it moved some heavy elements' by next to nothing, and Bi's in Bi₂Se₃ by over half."], "caution": "Some of these results are doubtful; see the notes after them.", "values": {"sites": {"Ca1": {"Vzz_1e21_V_per_m2": -4.34, "asymmetry": 0.03, "isotope": "43Ca", "quadrupole_coupling_size_MHz": 4.28, "highest_NQR_line_MHz": 0.918}, "Ca2": {"Vzz_1e21_V_per_m2": -4.02, "asymmetry": 0.0, "isotope": "43Ca", "quadrupole_coupling_size_MHz": 3.96, "highest_NQR_line_MHz": 0.849}, "Ca3": {"Vzz_1e21_V_per_m2": -0.25, "asymmetry": 0.0, "isotope": "43Ca", "quadrupole_coupling_size_MHz": 0.247, "highest_NQR_line_MHz": 0.053}, "Ca4": {"Vzz_1e21_V_per_m2": -4.34, "asymmetry": 0.08, "isotope": "43Ca", "quadrupole_coupling_size_MHz": 4.28, "highest_NQR_line_MHz": 0.917}, "Sb1": {"Vzz_1e21_V_per_m2": -3.02, "asymmetry": 0.0, "Vzz_axis": "along c (towards a neighbouring Ca)", "isotope": "121Sb", "quadrupole_coupling_size_MHz": 39.7, "highest_NQR_line_MHz": 11.9}, "Sb2": {"Vzz_1e21_V_per_m2": 1.28, "asymmetry": 0.0, "Vzz_axis": "along c", "isotope": "121Sb", "quadrupole_coupling_size_MHz": 16.8, "highest_NQR_line_MHz": 5.04}, "O1": {"Vzz_1e21_V_per_m2": 0.65, "asymmetry": 0.0, "isotope": "17O", "quadrupole_coupling_size_MHz": 0.404, "highest_NQR_line_MHz": 0.121}, "O2": {"Vzz_1e21_V_per_m2": 1.18, "asymmetry": 0.0, "isotope": "17O", "quadrupole_coupling_size_MHz": 0.727, "highest_NQR_line_MHz": 0.218}}}, "structure": {"cell": {"a": 4.729, "c": 35.774}, "sites": [["Ca", "4c", 0, 0.5, 0], ["Ca", "4e", 0, 0, 0.0679], ["Ca", "4e", 0, 0, 0.213], ["Ca", "8g", 0, 0.5, 0.1362], ["Sb", "4e", 0, 0, 0.3017], ["Sb", "4e", 0, 0, 0.4328], ["O", "2a", 0, 0, 0], ["O", "4e", 0, 0, 0.1329]], "relaxed_in": "r²SCAN", "starting_structure": "a calculated one from the Alexandria database"}, "ground_state": {"method": "r²SCAN", "program": "dft", "energy_above_hull_meV_per_atom": 81, "magnetic_order": "none"}, "notes_on_the_results": {"notes": ["At Sb2, a coarser mesh of k-points changes the gradient by 5%.", "By Löwdin's projections, Sb1's p orbital along the axis of Vzz holds 1.43 electrons, and the two across it 1.42 each on average; Sb2's p orbital along the axis of Vzz holds 1.37 electrons, and the two across it 1.38 each on average. These counts move charge from anions to cations, so they compare only between sites with like neighbours, and to about 0.03 electron. In our tests an imbalance of under 0.2 electron followed the gradient poorly.", "At Ca1, Ca2, Ca3, Ca4, O1 and O2, a coarser mesh of k-points may change the gradient by up to a quarter, or by 0.04 × 10²¹ V/m² where it is small."]}, "run_times": {"this_property": ["r²SCAN single point with electric field gradients, 2 runs (17 atoms): 14 s (256 k-points) and 36 s (484 k-points) on 16 vCPUs (Intel Xeon).", "r²SCAN single point (17 atoms, 256 k-points): 25 s on 16 vCPUs (Intel Xeon).", "Together these used 20 vCPU-minutes."]}}